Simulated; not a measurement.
{"formula": "Zr5TiN6", "space_group": "C2/m", "property": "optical response and colour of a metal", "method": {"name": "r²SCAN", "program": "dft", "known_error": "In our tests on 21 metals, its reflectance near 633 nm missed the measured one by 4 percentage points in the median, but by 19 to 28 in copper, TiN and AuAl₂, and in an earlier test by 38 in VN."}, "notes": ["The spectrum is that of independent particles, without local fields or spin–orbit coupling. The free electrons' damping isn't calculated, but taken as 0.1 eV. The transitions between bands are smeared by 0.1 eV, and their lifetimes, which would smooth peaks and dips, are left out.", "A reflectance is a flat surface's at normal incidence, and the colour is that of its mirror reflection in daylight. They and ε are means over polarisations. The film is free-standing and has that mean ε, and the sunlight is AM1.5G. The sphere is far smaller than the wavelength, and a value for a range is a mean over photon energy.", "The lowest plasmon is taken as the first energy at which ε₁ rises through zero with an ε₂ under 2, or under 5 if that zero is sharp. The strongest peak of energy loss can lie far higher."], "structure": {"cell": {"a": 5.563, "b": 9.625, "c": 5.55, "beta": 109.48}, "sites": [["Zr", "2a", 0, 0, 0], ["Zr", "4g", 0, 0.3351, 0], ["Zr", "4h", 0, 0.1663, 0.5], ["Ti", "2d", 0, 0.5, 0.5], ["N", "4i", 0.2547, 0, 0.7459], ["N", "8j", 0.245, 0.3363, 0.7448]], "relaxed_in": "r²SCAN", "starting_structure": "a calculated one from the Alexandria database"}, "values": {"unscreened_plasma_energy_of_free_electrons_eV": 7.66, "least_unscreened_plasma_energy_over_polarisations_eV": 7.58, "polarisation_of_plasmon_and_onset": "none, as they are those of the mean ε", "lowest_plasmon_eV": 3.21, "interband_onset_eV": null, "width_of_clear_window_above_plasmon_eV": 0.0, "reflectance_percent": {"450 nm": 64, "550 nm": 85, "633 nm": 90, "650 nm": 90}, "permittivity_at_633_nm": {"ε1": -12, "ε2": 2.6}, "interband_ε2": {"0.5 eV": 19, "0.75 eV": 6.5, "1 eV": 3.5, "1.25 eV": 2.3, "1.5 eV": 2.0, "2 eV": 1.8, "3 eV": 1.3, "5 eV": 4.8}, "plasmonic_quality_−ε1/ε2_at_633_nm": 4.7, "colour_CIELAB": {"L*": 94, "a*": -3, "b*": 16, "C*": 16}, "sunlight_absorbed_by_an_opaque_piece_percent": 15, "daylight_through_a_10_nm_film_percent": 65, "width_of_hyperbolic_range_eV": 0.0, "absorption_of_a_small_sphere_in_water_um2_per_um3": {"400 to 700 nm": 62, "700 to 1350 nm": 1.0}, "mean_interband_ε2_from_800_to_2500_nm": 5.1}, "ground_state": {"method": "r²SCAN", "program": "dft", "energy_above_hull_meV_per_atom": 44, "magnetic_order": "none"}, "notes_on_the_results": {"notes": ["The free electrons' plasma energy is 7.66 eV (7.8 at 51° from c, 7.6 at 32° from a and 7.6 along b). With the transitions between bands, the lowest plasmon lies at 3.21 eV, where the mean ε₁ rises through zero and ε₂, with the free electrons' part, is 1.4.", "The mean ε₂ of the transitions between bands is already over 1 at 0.3 eV, the lowest energy that is looked at, so no onset is given. It is over 1 at the plasmon, so no clear window, in which it would stay under 1, opens there.", "Between 0.5 and 5 eV, a small sphere of it in water absorbs with its most prominent peak at 2.70 eV, where its cross-section for each volume is 158 μm² per μm³ and ε is −3.3 + 1.7i. The sphere's plasmon needs ε₁ near −3.5 and a small ε₂."]}, "run_times": {"this_property": ["r²SCAN single point with independent-particle optics (12 atoms, 8×8×8 k-mesh, 76 empty bands): 18 min on 16 vCPUs (AMD EPYC)."]}}